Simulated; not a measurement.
{"material": "amorphous Al₆₅Si₃₅ oxynitride with 37% N", "family": "silicate glasses and oxynitrides", "design": {"base": "Al", "second": "Si", "second_percent": 35, "third": null, "third_percent": 0, "fourth": null, "fourth_percent": 0, "nitrogen": 37}, "nominal_atomic_percent": {"Al": 26.93, "N": 21.67, "O": 36.9, "Si": 14.5}, "method": "One cell of this glass, which learned potentials quenched from the melt and DFT then relaxed. One cell's values scatter about the glass's. Springs kept the hot anions from pairing. So fast a quench leaves more disorder than a real glass has, and the composition may really crystallise or unmix. VASP then calculated the cells in r²SCAN+rVV10 at one k-point, without spin. A learned potential proposes how the ions follow a strain or a field, and directions in which it slides are pinned. That can leave one cell's modulus a fifth too high. The moduli are Voigt's averages, an upper bound. Neighbours are counted within 1.32 times the cation's usual distance to its three nearest anions, and their means are over the cations. The mean bond length averages each kind of bond's median. The formation energy is from the elements' crystals and molecules, with no correction. The electrons' responses are plain r²SCAN's. The spectrum is of independent electrons on a finer mesh, with the empty bands raised by HSE06's shift. Tauc's line is fitted where α is 30,000 to 200,000 per cm, and no gap is given where it ends well below the cells' lowest transitions. The index is at 633 nm, from ε∞ in a finite field, with that spectrum's dispersion.", "check_against_measurements": {"summary": "Against measurements on dense films and bulk glasses of oxides and oxynitrides, this method's mean error, and its root-mean-square error in a change, were: density 1% low and 5% (45 cases); Young's modulus 18% low and 21% (29 cases); index 1% high and 3% (34 cases); dielectric constant κ 3% low and 37% (76 cases); Tauc gap 13% low and 23% (31 cases, and 1 with no value). Over amorphous materials of all sorts, they were 1% high and 2% for 50 bond lengths, and 1% high and 13% for 53 coordination numbers. No formation energy or thermal conductivity was compared.", "properties": {"density": {"bar": "met", "least_change_taken_as_resolved": "12%"}, "Young's modulus": {"bar": "missed, with an error in a change of 21% (23% among films), against a bar of 11% and 64% for predicting no change", "least_change_taken_as_resolved": "26%"}, "refractive index": {"bar": "missed, with an error in a change of 4.1% among films, against a bar of 3.5% and 19% for predicting no change", "least_change_taken_as_resolved": "7%"}, "dielectric constant κ": {"bar": "missed, with an error in a change of 37% (45% among films), against a bar of 15% and 90% for predicting no change", "least_change_taken_as_resolved": "45%"}, "Tauc gap": {"bar": "missed, with an error in a change of 23%, against a bar of 9% and 39% for predicting no change", "least_change_taken_as_resolved": "26%"}, "mean bond length": {"bar": "missed, with an error in a change of 2.7% among films, against a bar of 2% and 22% for predicting no change", "least_change_taken_as_resolved": "4%"}, "mean coordination number": {"bar": "missed, with an error in a change of 13% (15% among films), against a bar of 10% and 69% for predicting no change", "least_change_taken_as_resolved": "17%"}}}, "atoms_in_the_cell": {"Al": 26, "N": 22, "O": 36, "Si": 15}, "density_g_per_cm3": 3.039, "youngs_modulus_gpa": 159.318, "mean_coordination": 4.22, "mean_bond_length_angstrom": 1.785, "formation_energy_ev_per_atom": -2.355, "static_dielectric_constant": 8.772, "refractive_index": 1.804, "tauc_gap_ev": 4.86, "bulk_modulus_gpa": 123.24, "shear_modulus_gpa": 62.013, "electronic_dielectric_constant": 3.186, "hse06_gap_between_levels_at_gamma_ev": 4.125, "failures": [], "structure_from_the_learned_potential": {"cubic_cell_side_angstrom": 10.327, "positions_angstrom": {"Al": [[8.842, 9.184, 2.266], [8.277, 3.995, 9.833], [1.466, 4.355, 7.82], [4.67, 2.805, 2.836], [0.588, 2.468, 5.399], [6.588, 7.589, 7.145], [2.321, 9.443, 6.316], [0.96, 7.48, 3.717], [4.121, 7.836, 4.842], [2.911, 6.592, 7.64], [4.147, 2.693, 5.989], [9.791, 9.102, 9.726], [2.636, 9.737, 9.351], [8.178, 7.245, 4.587], [1.405, 8.892, 1.639], [4.511, 0.239, 1.308], [10.172, 7.968, 6.556], [5.975, 8.331, 2.212], [3.286, 6.533, 2.643], [5.473, 2.742, 10.204], [5.897, 5.455, 8.681], [8.589, 4.397, 7.018], [3.076, 5.129, 10.066], [2.427, 2.428, 0.18], [5.703, 5.381, 1.156], [0.498, 5.424, 5.73]], "N": [[2.295, 2.664, 6.33], [10.085, 5.382, 7.434], [8.499, 3.103, 8.27], [8.519, 5.408, 2.235], [9.454, 0.613, 9.456], [0.02, 1.518, 6.908], [3.697, 9.612, 5.205], [5.349, 9.098, 0.619], [8.095, 8.315, 6.202], [2.852, 2.492, 2.361], [7.039, 5.774, 4.575], [9.093, 3.008, 0.825], [9.019, 5.726, 9.92], [1.672, 5.852, 9.051], [6.392, 4.372, 10.107], [0.208, 9.079, 3.087], [0.9, 1.273, 4.003], [9.071, 8.157, 0.803], [6.969, 5.445, 7.176], [5.04, 7.0, 6.182], [10.056, 6.87, 4.915], [7.716, 0.701, 7.175]], "O": [[8.826, 0.509, 1.795], [8.146, 3.325, 3.427], [5.225, 10.028, 2.937], [2.559, 7.216, 4.339], [7.59, 8.343, 3.22], [1.726, 7.217, 2.032], [6.723, 6.818, 1.238], [4.991, 1.582, 7.033], [9.961, 7.874, 8.406], [8.81, 0.155, 4.666], [4.036, 5.938, 1.035], [3.665, 8.36, 8.954], [0.903, 1.44, 1.139], [6.162, 7.266, 8.907], [2.879, 4.916, 3.215], [3.848, 3.41, 10.024], [4.664, 1.838, 4.372], [4.965, 4.186, 5.608], [1.23, 9.166, 10.243], [3.307, 0.769, 10.262], [2.612, 10.12, 2.22], [6.186, 1.46, 9.326], [5.783, 4.308, 2.642], [2.251, 0.203, 7.797], [4.767, 7.407, 3.178], [5.29, 1.894, 1.465], [6.295, 10.109, 5.22], [1.809, 4.19, 0.764], [1.868, 7.896, 6.995], [2.155, 5.329, 6.444], [4.128, 5.55, 8.55], [5.807, 9.497, 8.084], [0.6, 9.45, 5.718], [0.434, 3.877, 2.937], [1.58, 2.713, 8.857], [9.908, 3.915, 5.467]], "Si": [[9.256, 3.829, 2.277], [8.415, 6.598, 0.928], [0.046, 10.208, 4.359], [1.949, 3.96, 2.357], [1.796, 1.19, 2.578], [4.916, 0.166, 4.481], [1.564, 1.701, 7.53], [5.254, 8.577, 9.381], [5.871, 5.503, 5.826], [9.009, 1.518, 7.997], [9.537, 1.393, 0.661], [10.285, 6.226, 8.894], [7.308, 4.732, 3.323], [6.137, 0.818, 7.871], [7.774, 10.002, 5.835]]}}, "structure_relaxed_by_dft": {"cubic_cell_side_angstrom": 10.312, "positions_angstrom": {"Al": [[8.813, 9.195, 2.27], [8.265, 4.011, 9.818], [1.316, 4.418, 7.933], [4.675, 2.795, 2.85], [0.591, 2.451, 5.357], [6.575, 7.556, 7.128], [2.301, 9.414, 6.319], [0.953, 7.45, 3.705], [4.094, 7.802, 4.847], [2.894, 6.55, 7.642], [4.161, 2.651, 5.94], [9.763, 9.147, 9.725], [2.63, 9.731, 9.341], [8.173, 7.225, 4.57], [1.408, 8.868, 1.634], [4.508, 0.239, 1.308], [10.145, 7.906, 6.553], [5.955, 8.317, 2.213], [3.287, 6.515, 2.645], [5.469, 2.732, 10.203], [5.872, 5.435, 8.665], [8.587, 4.422, 6.987], [3.058, 5.123, 10.063], [2.421, 2.417, 0.159], [5.685, 5.371, 1.153], [0.515, 5.41, 5.727]], "N": [[2.339, 2.501, 6.159], [10.02, 5.52, 7.41], [8.569, 3.144, 8.255], [8.515, 5.427, 2.239], [9.444, 0.656, 9.439], [0.039, 1.51, 6.882], [3.67, 9.577, 5.187], [5.348, 9.085, 0.616], [8.082, 8.278, 6.203], [2.86, 2.471, 2.364], [7.02, 5.772, 4.567], [9.103, 3.043, 0.827], [8.961, 5.758, 9.894], [1.624, 5.892, 9.092], [6.388, 4.363, 10.092], [0.204, 9.045, 3.071], [0.841, 1.266, 3.945], [9.025, 8.177, 0.793], [6.943, 5.421, 7.159], [5.013, 6.967, 6.186], [10.035, 6.836, 4.889], [7.718, 0.715, 7.159]], "O": [[8.841, 0.531, 1.791], [8.155, 3.333, 3.431], [5.22, 9.988, 2.93], [2.544, 7.149, 4.334], [7.574, 8.324, 3.212], [1.729, 7.193, 2.024], [6.695, 6.808, 1.25], [5.007, 1.599, 7.038], [9.941, 7.94, 8.407], [8.782, 0.119, 4.653], [4.023, 5.935, 1.035], [3.652, 8.35, 8.936], [0.922, 1.469, 1.105], [6.146, 7.248, 8.888], [2.938, 4.882, 3.198], [3.85, 3.41, 10.035], [4.71, 1.806, 4.358], [4.961, 4.158, 5.56], [1.218, 9.177, 10.238], [3.316, 0.78, 10.24], [2.613, 10.095, 2.204], [6.213, 1.47, 9.325], [5.785, 4.299, 2.635], [2.24, 0.192, 7.791], [4.759, 7.385, 3.187], [5.294, 1.886, 1.475], [6.272, 10.044, 5.234], [1.8, 4.167, 0.765], [1.864, 7.841, 6.97], [2.128, 5.217, 6.522], [4.1, 5.547, 8.568], [5.806, 9.488, 8.075], [0.593, 9.405, 5.701], [0.458, 3.904, 2.964], [1.624, 2.751, 8.772], [9.89, 3.906, 5.529]], "Si": [[9.265, 3.852, 2.285], [8.378, 6.617, 0.931], [0.038, 10.175, 4.345], [1.973, 3.94, 2.361], [1.788, 1.183, 2.561], [4.908, 0.133, 4.476], [1.606, 1.705, 7.445], [5.243, 8.565, 9.363], [5.851, 5.48, 5.808], [9.024, 1.539, 7.969], [9.536, 1.427, 0.654], [10.228, 6.307, 8.907], [7.302, 4.734, 3.321], [6.148, 0.823, 7.868], [7.76, 9.965, 5.838]]}}, "run_times": ["melt and quench on the learned potential PET-MAD-S 1.6, 6 runs (99 to 101 atoms): 6,223 to 6,565 s each on 4 vCPUs (AMD EPYC).", "r²SCAN+rVV10 relaxation in VASP, 6 runs (99 to 101 atoms): 173 to 317 s each on 16 vCPUs (AMD EPYC, Intel Xeon).", "r²SCAN response to a field in VASP, 4 runs (99 atoms): 382 to 799 s each on 16 vCPUs (AMD EPYC, Intel Xeon).", "r²SCAN+rVV10 force constants in VASP, 4 runs (99 atoms): 399 to 641 s each on 16 vCPUs (AMD EPYC, Intel Xeon).", "r²SCAN+rVV10 elastic constants in VASP, 6 runs (99 to 101 atoms): 480 to 762 s each on 16 vCPUs (AMD EPYC, Intel Xeon).", "HSE06 levels in VASP, 4 runs (99 atoms): 69 to 104 s each on 16 vCPUs (Intel Xeon).", "r²SCAN optical spectrum in VASP, 4 runs (99 atoms): 337 to 701 s each on 16 vCPUs (AMD EPYC, Intel Xeon)."]}